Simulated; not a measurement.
{"formula": "Cu2MgSiTeSe3", "space_group": "Cm", "property": "point defect", "of": {"defect": "F on Te's site"}, "method": {"name": "r²SCAN supercell at one k-point, searched from several starting structures in PBEsol, corrected for its size, and set against HSE06's band edges", "program": "VASP 6.6.1, with our DFT code for the band edges and the permittivity, and pydefect 0.10.1 for the correction"}, "notes": ["Charges from +1 to −1 were calculated, in a supercell of 48 atoms whose images lie 10.7 Å apart. There, at one mean-value k-point, away from Γ, VASP relaxed twelve defect structures with PBEsol, and then, with r²SCAN, the best at each charge that the defect held. A relaxation stops, often at its first step in the second functional, once it is predicted to gain under 4 meV more in the first or 8 meV in the second, and that gain is counted. One that runs out of steps may have up to 50 meV left. The size correction (after Kumagai and Oba) uses a static permittivity of 9.5 to 10.0 by axis.", "F₂ is taken as no richer than at 1000 K and 1 bar, and all else is at 0 K.", "Only the nearest neighbours are listed, so longer bonds may be left out.", "The remaining notes are on the crystal's structure and ground state.", "r²SCAN puts Cu's and Ag's filled d levels too high, so such a compound's gap is typically 0.6 to 1.1 eV too narrow, and can close."], "caution": "Some of these results are doubtful; see the notes after them.", "structure": {"cell": {"a": 8.221, "b": 8.182, "c": 6.846, "beta": 125.95}, "sites": [["Cu", "4b", 0, 0.2374, 0], ["Mg", "2a", 0.4959, 0, 0.4671], ["Si", "2a", 0.9797, 0, 0.4823], ["Te", "2a", 0.3571, 0, 0.7535], ["Se", "2a", 0.885, 0, 0.7397], ["Se", "4b", 0.3611, 0.2746, 0.2292]], "relaxed_in": "r²SCAN", "starting_structure": "a calculated one from the Open Quantum Materials Database"}, "values": {"host_band_gap_eV": 1.78, "stable_charges": [1, -1], "transition_levels": [{"charges": "+1/-1", "above_valence_band_eV": 1.14, "below_conduction_band_eV": 0.63}], "formation_energy_with_fermi_level_at_valence_band_top_eV": {"+1": 1.18, "-1": 3.46}, "formation_energy_with_fermi_level_in_mid_gap_eV": 2.07, "growth_for_these_energies": {"favours_the_defect": "most", "chemical_potentials_from_elements_at_0_K_eV": {"F": -4.56, "Te": -0.19}, "in_equilibrium_with": ["the phases into which the crystal would decompose, in its place", "solid Cu₄Si from our own calculations", "solid Cu₇Te₄ from OQMD", "solid Cu₃SiSe₄ from OQMD", "solid Mg₂SiSe₄ from the Materials Project", "solid SiSe₂ (structure by analogy)", "solid MgF₂ from the Materials Project"]}}, "ground_state": {"method": "r²SCAN", "program": "our DFT code", "energy_above_hull_meV_per_atom": 49, "magnetic_order": "none"}, "notes_on_the_results": {"notes": ["Aligned by the mean electrostatic potential, HSE06's valence-band top lies 0.58 eV below r²SCAN's, and its conduction-band bottom 0.08 eV above r²SCAN's, whose gap is 1.12 eV with the supercell's settings. These values leave out spin–orbit coupling, which narrows the ground state's gap by 0.04 eV. Unless it is said below, a deep level stays put while those edges move, so its depth changes by that edge's shift.", "The level (+1/−1) takes more than one electron at once (negative U), and there the charge 0 lies 0.41 eV higher with its electron self-trapped (and its self-interaction taken out).", "At a charge of +1, it has 1 Si at 1.62 Å, where Te had 1 Si at 2.51 Å, 2 Cu at 2.55 Å and 1 Mg at 2.79 Å (of which 2 Cu are now 3.63 to 3.67 Å away and 1 Mg is now 3.47 Å away), and lies 1.0 Å off the site. At a charge of −1, it has 1 Mg at 1.85 Å and 2 Cu at 2.37 to 2.48 Å, where Te had 1 Si at 2.51 Å, 2 Cu at 2.55 Å and 1 Mg at 2.79 Å (of which 1 Si is now 3.19 Å away), and lies 1.0 Å off the site, and one Mg atom has moved 1.0 Å towards the defect's site.", "These energies put the crystal 49 meV per atom above its competing phases of other formulas, so it is taken as level with them, which narrows the chemical potentials' range or fixes them.", "The following capture's numbers are only for information, and aren't settled, since one of its two states is never stable. At a charge of 0 the defect can capture a hole from the valence-band top, which frees 1.56 eV. The atoms then move, by 6.3 amu^½ Å in mass-weighted distance, and give 0.86 eV to phonons, so the emission peaks at 0.70 eV. Of that relaxation, 0.04 eV is the correction for the cell's size, mostly for the ions' polarisation beyond it. The motion and its forces are only those within the cell. By the forces that set off that motion, the phonons' mean energy is 23 meV, and so the Huang–Rhys factor is 37. That makes the band 0.33 eV wide at half its height in the cold, and 0.51 eV at 300 K. The two states' parabolas cross 0.14 eV up, which is the classical barrier to capture without light. Any error in HSE06's gap passes into these energies. This capture is at the level (+1/0), 1.56 eV above the valence-band top and 0.22 eV below the conduction-band bottom. That isn't among the levels above, since the state at a charge of 0 misses being stable by 0.41 eV where it comes nearest. In that state the electron traps itself. 24% of its orbital is on one Si, with 30% in all on three Se and 8% on one F nearby. The Si's bond to F, of 1.62 Å, lengthens by 0.28 Å, and its 3 bonds to Se, of 2.29 Å, lengthen by between 0.09 and 0.18 Å. The Si moves 0.28 Å relative to those neighbours.", "With the Fermi level at the valence-band top, the formation energy is 2.73 eV at a charge of 0. By these runs that charge is never stable."], "on_the_method": {"known_error": "Twenty donors' levels were 0.15 eV from measured ones on average, but the seven deeper than 0.1 eV were 0.4 off and the worst 1.4; formation energies were 0.5 eV off for Schottky and Frenkel pairs, nearly all in halides, and a like calculation of neutral oxygen vacancies was 0.8 eV off."}}, "run_times": {"this_property": ["Our DFT code, r²SCAN single point (8 atoms, 60 k-points): 10 s on 4 vCPUs (AMD EPYC).", "Our DFT code, HSE06 single point with band energies (8 atoms, 75 k-points, bands at 4 k-points): 1.7 min on 16 vCPUs (AMD EPYC).", "Our DFT code, r²SCAN single point with band energies (8 atoms, 5×5×5 k-mesh, bands at 4 k-points): 16 s on 4 vCPUs (AMD EPYC).", "Our DFT code, r²SCAN DFPT Γ-point phonons, permittivity and Born charges with their ground state (8 atoms, 128 k-points, 432-point k-mesh for the density and further k-points of its own for the field's response): 2.3 min on 16 vCPUs (AMD EPYC).", "pydefect, finite-size charge corrections, 14 runs: 2 to 5 s each on 4 vCPUs, summing to 48 s.", "Its runs, timed or not, include those on the perfect crystal, and any on an element, but not those behind its hull of competing phases."]}}